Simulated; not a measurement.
{"formula": "CuZn2AlSe4", "space_group": "I-42m", "property": "quasiparticle band gap", "method": {"name": "G₀W₀ from r²SCAN with the DFT code's correction for the incomplete basis, without phonons or spin–orbit coupling, but for the values that name the coupling", "program": "The DFT code, with the basis correction from", "known_error": "In our tests on 40 compounds of Cu, G₀W₀ from r²SCAN with the basis correction and the self-energy's diagonal alone missed 26 measured band gaps by 0.3 eV on average (by 14% in the median) and by 0.8 at worst, and was too wide in 6 and too narrow in 20. It lay from 0.19 eV below to 0.78 eV above the 14 measured optical gaps, which excitons can lower, and differed from them by 7% in the median. Spin–orbit coupling was included in those tests."}, "notes": ["For the gap with spin–orbit coupling, each band edge is moved as the coupling moves it in r²SCAN.", "Excitons absorb light below this gap: by some tens of meV in a covalent semiconductor, by up to several tenths of an eV in an oxide, and by 1 to 4 eV where molecular ions or separate groups, such as NO₂⁻ or VO₄³⁻, hold them."], "values": {"band_gap_eV": 2.45, "gap_type": "direct", "valence_top_at": "Γ", "conduction_bottom_at": "Γ", "least_direct_gap_eV": 2.45, "numerical_error_eV": 0.25, "quasiparticle_weight_at_valence_top": 0.73, "quasiparticle_weight_at_conduction_bottom": 0.81, "gap_between_the_same_states_in_r²SCAN_eV": 1.47, "gap_between_the_same_states_with_bare_exchange_eV": 10.3, "band_gap_with_spin_orbit_eV": 2.42, "least_direct_gap_with_spin_orbit_eV": 2.42}, "structure": {"cell": {"a": 5.633, "c": 11.182}, "sites": [["Cu", "2a", 0, 0, 0], ["Zn", "4d", 0, 0.5, 0.25], ["Al", "2b", 0, 0, 0.5], ["Se", "8i", 0.2485, 0.2485, 0.3781]], "relaxed_in": "r²SCAN", "starting_structure": "a calculated one, made by putting other elements into a structure from the Materials Project or the Crystallography Open Database and relaxing it with the learned potential PET-OMat"}, "ground_state": {"method": "r²SCAN", "program": "dft", "energy_above_hull_meV_per_atom": 0, "band_gap_eV": 1.47, "magnetic_order": "none"}, "notes_on_the_results": {"notes": ["On 75 k-points, with the screening and the empty bands cut off at 100 eV, G₀W₀'s gap is an unconverged 2.06 eV between the final edge states. Extrapolating the mesh, from 32 and 75 points, changes that by +0.02 eV. The DFT code's own correction for the incomplete basis, taken from two further runs on that finer mesh, one without it and one with it and with the program's own choice of bands and screening cutoff, changes it by +0.38 eV. The numerical error is about ±0.25 eV, mostly from the basis. The basis's share of that error isn't measured for this crystal, but is taken as 40% of the correction, and at least 0.25 eV.", "The compact d levels of Cu and Zn converge very slowly with the basis in GW, so where they form a band edge, the gap rests on the DFT code's correction for that basis, and may be off by a few tenths of an eV. Its accuracy isn't established for Zn, where the error may be larger.", "As is usual, this G₀W₀ takes only the self-energy's diagonal, and linearises the quasiparticle equation. The weights Z are from the runs without the basis correction.", "The DFT code gives the quasiparticle levels and their correction for the basis, and our own scripts extrapolate them in k-points and interpolate them onto a denser mesh of k-points."]}, "run_times": {"this_property": ["G₀W₀@r²SCAN quasiparticle energies with their ground state (8 atoms, 32 k-points, 458 bands, 100 eV screening cutoff): 21 s on 4 vCPUs (AMD EPYC).", "G₀W₀@r²SCAN quasiparticle energies with their ground state (8 atoms, 75 k-points, 458 bands, 100 eV screening cutoff): 18 s on 16 vCPUs (AMD EPYC).", "r²SCAN single point with band energies, 2 runs (8 atoms, 75 k-points): 6 s (bands at 1 k-point) and 8 s (bands at 15 k-points) on 4 vCPUs (Intel Xeon 6975P-C).", "G₀W₀@r²SCAN quasiparticle energies without the basis correction, with their ground state (8 atoms, 75 k-points, 458 bands, 100 eV screening cutoff): 78 s on 4 vCPUs (Intel Xeon).", "G₀W₀@r²SCAN quasiparticle energies with the basis correction, with their ground state (8 atoms, 75 k-points, 296 bands, 100 eV screening cutoff): 90 s on 4 vCPUs (Intel Xeon).", "r²SCAN+SOC single point with band energies (8 atoms, 75 k-points, with a search for the band edges over many further k-points): 2.7 min on 4 vCPUs (AMD EPYC 7R43).", "Together these used 29 vCPU-minutes."]}}